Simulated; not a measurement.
{"formula": "BaAg2SiTe2Se2", "space_group": "C2", "property": "band gap", "method": {"name": "HSE06, without phonons or spin–orbit coupling, but for the values that name the coupling", "program": "dft", "known_error": "In our tests on 80 compounds of Cu or Ag, HSE06 missed the measured gap by 0.35 eV on average, and was usually too narrow."}, "notes": ["The change that spin–orbit coupling makes to the gap is from HSE06 made self-consistent with it.", "Coordinates of k are in the reciprocal axes of the conventional cell."], "caution": "The crystal's structure or ground state is in some doubt; see the notes after the results.", "values": {"band_gap_eV": 0.81, "gap_type": "direct", "valence_top_at": "zone-boundary point k = (1, 0, 0)", "conduction_bottom_at": "zone-boundary point k = (1, 0, 0)", "least_direct_gap_eV": 0.81, "band_gap_with_spin_orbit_eV": 0.82, "least_direct_gap_with_spin_orbit_eV": 0.82}, "structure": {"cell": {"a": 11.036, "b": 7.251, "c": 7.378, "beta": 129.51}, "sites": [["Ag", "4c", 0.3192, 0, 0.3288], ["Ba", "2a", 0, 0.5458, 0], ["Si", "2b", 0, 0.9885, 0.5], ["Te", "4c", 0.1451, 0.1965, 0.8532], ["Se", "4c", 0.1677, 0.8161, 0.4886]], "relaxed_in": "r²SCAN+rVV10", "starting_structure": "a calculated one from the Open Quantum Materials Database"}, "ground_state": {"method": "r²SCAN+rVV10", "program": "dft", "energy_above_hull_meV_per_atom": 47, "band_gap_eV": 0.39, "band_gap_with_spin_orbit_eV": 0.41, "magnetic_order": "none"}, "notes_on_the_results": {"notes": ["The coupling changes the ground state's gap by at most a third, and on average narrows its direct gaps by under a third of the least one, so the bands are taken not to be inverted by it.", "The remaining notes are on the crystal's structure and ground state.", "The crystal's relaxation moved far from the starting structure."]}, "run_times": {"this_property": ["HSE06 single point with band energies, 3 runs (8 atoms): from 13 s (45 k-points, bands at 2 k-points) to 20 s (36 k-points, bands at 2 k-points) on 16 vCPUs (AMD EPYC), summing to 49 s.", "HSE06 single point, 3 runs (8 atoms): from 9 s (36 k-points) to 27 s (45 k-points) on 16 vCPUs, summing to 56 s.", "HSE06+SOC single point with band energies (8 atoms, 45 k-points, bands at 1 k-point): 92 s on 16 vCPUs (AMD EPYC).", "Together these used 53 vCPU-minutes."]}}